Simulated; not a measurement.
{"material": "amorphous SiO₂/largely crystalline HfO₂ with an oxide layer of 50% Ca and 50% Pb", "family": "dipole layers between amorphous silica and largely crystalline hafnia", "design": {"dopant": "Ca", "codopant": "Pb", "share": 50}, "added_cations_1e14_per_cm2": {"Ca": 3.63, "Pb": 3.63}, "method": "Learned potentials made this structure. NEP89 quenched the two films, and PET-MAD relaxed them, and then, with every mass set to 25 u, melted the middle of the stack at 5000 K, held it at 3200 K for 4.5 ps, cooled it to 1400 K in 9 ps and then to 100 K, and relaxed it. r²SCAN at 500 eV (PAW, Γ point, dipole correction) then relaxed it for up to 12 steps, towards 0.12 eV/Å. Atoms tagged 0 stayed where the potentials put them, and those tagged 2 moved as one body. The undoped stacks' and crystalline oxides' values were calculated beforehand in the DFT code, with the same PAW files. A threshold shift is the vacuum step of a blank, which is the same stack with a layer of HfO₂, less this stack's.", "check_against_measurements": "This method missed its check: for six elements, differences between mean shifts were 0.32 V off, where 0.25 was allowed and predicting no change gives 0.44. That supports a large change's direction, and not its size. The other quantities are unchecked. No measured shift was compared for Ca. No measured shift was compared for Pb.", "limits": "There is no silicon channel, gate metal or fixed charge, and the layer was put at the interface by hand. The potentials have no explicit long-range electrostatics. PET-MAD's energies favour large dipoles more than r²SCAN's do, so it probably exaggerates differences between layers. The slab's free faces can set its gap. The melt's height is fixed by an assumed volume for each oxide, which the added thickness mostly repeats.", "note": "This is one small glass. Its step scatters from glass to glass by 0.6 to 1.2 V, depending on the layer, so only the mean of many is a prediction. A state's shares are as the DFT code divides it among the atoms, and another division would give other shares.", "zero_of_the_shifts": "The blank only adds HfO₂ to HfO₂, which should shift nothing, yet its vacuum step lies 0.26 ± 0.05 V from that of the stack with no layer, for an unknown cause. So the zero of these shifts is unsure by about that much, and those from the blank were mostly more negative than the measured ones.", "threshold_shift_of_all_cells_V": {"mean": -0.841, "standard_error": 0.073, "cells": 128, "mean_from_the_stack_with_no_layer": -0.576}, "r2SCAN": {"vacuum_step_hafnia_less_silica_eV": -0.106, "slab_gap_eV": 3.37, "highest_filled_state_shares": {"O": 0.95, "Si": 0.0, "Hf": 0.04, "Ca": 0.0, "Pb": 0.0}, "lowest_empty_state_shares": {"O": 0.4, "Si": 0.01, "Hf": 0.06, "Ca": 0.01, "Pb": 0.52}, "threshold_shift_V": -1.309, "largest_force_left_eV_per_angstrom": 0.099, "dopants": {"Ca": {"effective_coordination_number": 4.49, "oxygen_bond_angstrom": 2.324, "share_of_its_oxygens_on_Si": 0.5, "share_of_its_oxygens_on_Hf": 0.57}, "Pb": {"effective_coordination_number": 3.23, "oxygen_bond_angstrom": 2.323, "share_of_its_oxygens_on_Si": 0.33, "share_of_its_oxygens_on_Hf": 0.78}}, "Si_O_Si_bridges": 43, "oxygens_on_one_Si": 10, "O_O_bonds": 0}, "structure_from_the_learned_potentials": {"cell_angstrom": [10.5, 10.5, 29.0], "elements": "O O O O O Si Si O Si Si Si O Si Si O O O Si O Si Si O O Si Si Si O O O O O Si O O O O O O O O Si O O O Si O O O O O O O O Si O O O Si Si O Si Si Si O Si O Si O O O O O Hf O O O Hf O Hf O O O O O O O Hf O O O Hf Hf O O O O Hf O O O O O O Hf Hf O Hf O Hf O O Hf O O Hf Hf O O Hf O Hf O Hf O Hf O Hf O O Hf O Hf O O Hf O O O O O O O Hf Hf Ca Ca O O Ca Pb O O O O Pb O Ca O Pb Pb", "tags": "1010110000001111001011010011000100110011101000010101110010110100101101102112222212121122122122212121111111122221112221122112111222121212212112111111111111111111", "positions_angstrom": [[9.75, 7.732, 10.781], [6.463, 9.793, 5.204], [8.308, 6.366, 12.412], [7.145, 3.904, 5.585], [6.27, 4.83, 12.269], [9.345, 0.827, 8.95], [5.062, 9.721, 6.042], [4.737, 3.018, 6.128], [2.286, 0.317, 6.122], [1.471, 7.931, 7.391], [6.609, 5.971, 8.477], [3.157, 4.156, 7.858], [1.98, 5.572, 11.966], [9.763, 7.032, 12.254], [1.187, 8.116, 8.964], [6.629, 7.328, 17.818], [5.326, 6.929, 8.103], [5.747, 4.28, 6.32], [2.704, 7.004, 12.347], [3.699, 2.698, 7.318], [0.305, 8.761, 10.135], [5.014, 2.831, 10.982], [3.79, 0.089, 5.486], [6.714, 3.62, 16.247], [8.681, 3.822, 6.153], [6.807, 9.943, 8.472], [9.949, 10.067, 9.746], [3.995, 8.519, 10.676], [4.597, 8.189, 5.932], [6.177, 4.528, 7.871], [0.676, 4.201, 8.497], [3.908, 2.094, 10.107], [8.748, 3.639, 7.773], [8.982, 10.395, 5.265], [0.408, 5.899, 12.333], [6.751, 5.946, 10.065], [1.889, 9.407, 6.834], [8.011, 6.479, 7.757], [9.751, 2.185, 9.687], [7.678, 0.756, 8.969], [2.139, 4.221, 9.177], [4.516, 2.015, 8.537], [6.734, 0.74, 17.796], [9.978, 0.842, 7.481], [9.97, 1.032, 5.865], [5.452, 10.163, 7.581], [8.366, 7.775, 5.442], [2.464, 2.831, 9.95], [2.732, 6.909, 7.139], [1.385, 9.1, 11.29], [0.962, 0.732, 5.258], [3.21, 9.546, 12.969], [3.519, 0.768, 10.99], [2.795, 8.496, 11.788], [9.45, 2.54, 5.506], [2.49, 1.681, 6.995], [6.149, 7.631, 11.96], [7.912, 9.303, 5.783], [5.521, 8.844, 11.086], [6.46, 9.108, 9.801], [9.066, 6.73, 6.497], [6.868, 6.169, 11.712], [4.341, 6.862, 6.793], [4.889, 5.607, 5.888], [4.065, 0.374, 12.494], [9.337, 5.275, 5.815], [9.722, 3.744, 9.098], [5.54, 10.165, 12.085], [0.046, 7.358, 6.827], [2.203, 5.386, 10.316], [8.993, 4.538, 10.228], [7.828, 9.237, 7.417], [9.619, 9.341, 22.256], [1.618, 5.872, 20.02], [6.821, 2.327, 19.85], [0.232, 0.592, 21.976], [6.951, 7.591, 23.347], [5.8, 2.341, 23.786], [4.36, 2.339, 22.266], [2.991, 9.333, 23.728], [6.718, 3.984, 17.903], [0.547, 5.842, 23.792], [1.405, 4.232, 18.107], [5.8, 5.845, 23.786], [9.42, 4.152, 18.117], [9.392, 2.385, 20.083], [6.952, 4.092, 23.352], [2.99, 5.836, 23.74], [4.059, 9.372, 20.05], [0.233, 4.09, 21.979], [9.617, 2.342, 22.259], [2.752, 7.639, 19.647], [2.954, 0.59, 21.781], [5.48, 4.089, 21.97], [2.991, 2.332, 23.745], [4.031, 7.352, 18.098], [9.618, 5.842, 22.255], [4.125, 2.299, 20.111], [0.548, 2.339, 23.796], [6.742, 5.026, 15.512], [9.259, 0.79, 18.104], [6.909, 9.326, 19.678], [7.951, 2.561, 15.894], [5.335, 2.307, 18.416], [0.191, 5.837, 18.609], [9.254, 7.387, 18.129], [0.123, 9.294, 18.402], [5.481, 7.588, 21.961], [4.363, 5.838, 22.266], [2.957, 7.577, 21.78], [8.239, 2.345, 23.724], [7.895, 7.567, 19.617], [0.757, 2.31, 16.205], [4.138, 5.827, 20.154], [1.7, 7.587, 23.365], [1.698, 4.086, 23.372], [8.208, 4.091, 21.767], [9.818, 8.181, 13.437], [5.301, 5.829, 18.484], [8.207, 0.596, 21.767], [6.948, 0.592, 23.349], [9.367, 5.79, 20.154], [2.728, 0.529, 19.616], [8.239, 9.342, 23.717], [2.739, 4.099, 19.683], [1.631, 2.341, 19.766], [7.93, 0.592, 19.651], [2.955, 4.079, 21.788], [0.549, 9.339, 23.793], [4.364, 9.338, 22.258], [1.255, 7.576, 18.1], [1.7, 0.587, 23.367], [4.169, 4.091, 18.22], [0.236, 7.592, 21.971], [8.069, 4.028, 19.637], [5.8, 9.341, 23.779], [8.24, 5.845, 23.719], [1.575, 9.318, 19.905], [8.21, 7.589, 21.764], [9.382, 9.347, 20.026], [6.832, 5.772, 19.834], [5.478, 0.591, 21.964], [0.268, 2.414, 18.254], [8.259, 0.462, 16.312], [4.595, 3.666, 13.062], [3.185, 1.85, 15.938], [5.319, 2.741, 16.197], [3.952, 0.852, 17.916], [5.329, 9.307, 18.081], [0.566, 9.669, 14.698], [9.331, 0.733, 14.439], [4.035, 1.452, 13.664], [1.289, 0.478, 18.079], [7.177, 9.559, 15.377], [9.921, 3.01, 14.646], [2.565, 4.401, 12.84], [7.019, 3.486, 10.371], [9.776, 9.46, 16.452], [7.92, 7.117, 16.011], [7.921, 9.758, 13.255]]}, "structure_after_r2SCAN": {"cell_angstrom": [10.5, 10.5, 29.0], "elements": "O O O O O Si Si O Si Si Si O Si Si O O O Si O Si Si O O Si Si Si O O O O O Si O O O O O O O O Si O O O Si O O O O O O O O Si O O O Si Si O Si Si Si O Si O Si O O O O O Hf O O O Hf O Hf O O O O O O O Hf O O O Hf Hf O O O O Hf O O O O O O Hf Hf O Hf O Hf O O Hf O O Hf Hf O O Hf O Hf O Hf O Hf O Hf O O Hf O Hf O O Hf O O O O O O O Hf Hf Ca Ca O O Ca Pb O O O O Pb O Ca O Pb Pb", "tags": "1010110000001111001011010011000100110011101000010101110010110100101101102112222212121122122122212121111111122221112221122112111222121212212112111111111111111111", "positions_angstrom": [[9.912, 7.618, 10.71], [6.463, 9.793, 5.204], [8.376, 6.391, 12.336], [7.145, 3.904, 5.585], [6.401, 4.74, 12.214], [9.35, 0.804, 8.954], [5.062, 9.721, 6.042], [4.737, 3.018, 6.128], [2.286, 0.317, 6.122], [1.471, 7.931, 7.391], [6.609, 5.971, 8.477], [3.157, 4.156, 7.858], [2.093, 5.519, 11.906], [9.913, 6.845, 12.149], [1.256, 8.136, 8.955], [7.176, 6.8, 17.507], [5.326, 6.929, 8.103], [5.747, 4.28, 6.32], [2.63, 7.033, 12.263], [3.699, 2.698, 7.318], [0.364, 8.762, 10.122], [5.025, 2.81, 10.993], [3.79, 0.089, 5.486], [7.128, 3.122, 15.936], [8.681, 3.822, 6.153], [6.807, 9.943, 8.472], [9.933, 10.02, 9.732], [4.053, 8.471, 10.58], [4.597, 8.189, 5.932], [6.177, 4.528, 7.871], [0.676, 4.201, 8.497], [3.92, 2.092, 10.107], [8.748, 3.639, 7.773], [8.982, 10.395, 5.265], [0.477, 5.639, 12.214], [6.781, 5.917, 10.044], [1.889, 9.407, 6.834], [8.011, 6.479, 7.757], [9.769, 2.164, 9.68], [7.679, 0.753, 8.974], [2.149, 4.202, 9.165], [4.516, 2.015, 8.537], [7.224, 0.202, 17.511], [9.978, 0.842, 7.481], [9.97, 1.032, 5.865], [5.452, 10.163, 7.581], [8.366, 7.775, 5.442], [2.464, 2.812, 9.944], [2.732, 6.909, 7.139], [1.459, 9.194, 11.229], [0.962, 0.732, 5.258], [3.367, 9.486, 12.871], [3.575, 0.724, 10.922], [2.851, 8.498, 11.685], [9.45, 2.54, 5.506], [2.49, 1.681, 6.995], [6.14, 7.538, 11.925], [7.912, 9.303, 5.783], [5.579, 8.772, 11.036], [6.527, 9.02, 9.752], [9.066, 6.73, 6.497], [6.93, 6.114, 11.681], [4.341, 6.862, 6.793], [4.889, 5.607, 5.888], [4.199, 0.326, 12.392], [9.337, 5.275, 5.815], [9.728, 3.73, 9.099], [5.655, 10.127, 11.968], [0.046, 7.358, 6.827], [2.303, 5.384, 10.255], [8.997, 4.51, 10.233], [7.828, 9.237, 7.417], [10.18, 8.79, 21.914], [2.162, 5.31, 19.666], [7.365, 1.796, 19.534], [0.792, 0.04, 21.635], [7.511, 7.04, 23.005], [6.36, 1.79, 23.445], [4.92, 1.788, 21.925], [3.552, 8.782, 23.387], [7.226, 3.454, 17.589], [1.108, 5.29, 23.45], [1.94, 3.644, 17.761], [6.36, 5.293, 23.445], [9.939, 3.607, 17.772], [9.946, 1.858, 19.756], [7.512, 3.541, 23.01], [3.55, 5.285, 23.398], [4.599, 8.81, 19.701], [0.793, 3.538, 21.638], [10.177, 1.79, 21.917], [3.306, 7.08, 19.301], [3.515, 0.038, 21.44], [6.04, 3.538, 21.629], [3.551, 1.781, 23.404], [4.57, 6.791, 17.747], [10.178, 5.29, 21.913], [4.664, 1.758, 19.783], [1.108, 1.788, 23.454], [7.039, 4.535, 15.222], [9.751, 0.3, 17.799], [7.448, 8.776, 19.342], [8.378, 2.088, 15.576], [5.861, 1.756, 18.11], [0.741, 5.275, 18.263], [9.805, 6.834, 17.798], [0.658, 8.718, 18.078], [6.042, 7.036, 21.619], [4.923, 5.286, 21.924], [3.518, 7.026, 21.439], [8.799, 1.794, 23.382], [8.436, 7.018, 19.29], [1.123, 1.735, 15.886], [4.688, 5.284, 19.808], [2.26, 7.036, 23.024], [2.258, 3.535, 23.03], [8.768, 3.54, 21.426], [10.11, 7.959, 13.321], [5.84, 5.279, 18.138], [8.768, 0.044, 21.425], [7.509, 0.041, 23.008], [9.921, 5.24, 19.809], [3.258, -0.037, 19.289], [8.799, 8.791, 23.375], [3.276, 3.54, 19.349], [2.168, 1.771, 19.435], [8.447, 0.044, 19.349], [3.515, 3.528, 21.446], [1.109, 8.788, 23.452], [4.925, 8.786, 21.916], [1.801, 7.022, 17.755], [2.26, 0.036, 23.026], [4.684, 3.547, 17.889], [0.796, 7.041, 21.63], [8.601, 3.495, 19.308], [6.36, 8.79, 23.438], [8.8, 5.294, 23.377], [2.107, 8.759, 19.565], [8.77, 7.038, 21.423], [9.924, 8.801, 19.687], [7.374, 5.227, 19.5], [6.038, 0.04, 21.623], [0.754, 1.861, 17.977], [8.7, -0.009, 16.053], [4.791, 3.614, 13.178], [3.505, 1.366, 15.818], [5.774, 2.195, 15.921], [4.476, 0.294, 17.619], [5.86, 8.754, 17.719], [0.996, 9.389, 14.532], [9.716, 0.305, 14.172], [4.167, 1.386, 13.564], [1.816, -0.077, 17.709], [7.592, 9.075, 15.147], [10.318, 2.563, 14.372], [2.81, 4.429, 12.772], [7.008, 3.451, 10.326], [10.157, 8.937, 16.195], [8.467, 6.676, 15.712], [8.241, 9.422, 13.041]]}, "run_times": ["melt and quench of 2 cells with the learned potential PET-MAD, 64 runs (160 atoms): 2,418 to 5,605 s each on 4 vCPUs (AMD EPYC, Intel Xeon).", "r²SCAN relaxation, 128 runs (160 atoms): 101 to 1,026 s each on 16 vCPUs (AMD EPYC, Intel Xeon).", "HSE06 single point, 4 runs (160 atoms): 413 to 654 s each on 16 vCPUs (AMD EPYC)."]}